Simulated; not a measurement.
{"formula": "Sr2Ag4InGa3", "space_group": "P-4m2", "property": "orbital make-up of the electronic states", "method": {"name": "r²SCAN, with Löwdin's projections of the states", "program": "our DFT code", "known_error": "In our tests on 61 crystals, our DFT code and VASP agreed within 0.05 eV on a centre and 1 point on a share nine times in ten, but another choice of orbitals often changes a share by 10 to 60% of itself, and typically moves a centre by 0.1 eV, or by 0.3 for an early metal's d and 0.7 for a metal's p."}, "notes": ["Our DFT code projects the states on free atoms' orbitals, made orthogonal by Löwdin's method, and our own script averages over energy, so counts and shares are approximate.", "A shell's centre is the mean energy of the middle 80% of its filled states, over all its element's atoms, and its marks are the means around their 10% and 90% points. Its count includes its share of the bonds, so a formally empty shell has one too.", "Energies are from the Fermi level, and states are counted down to −12 eV, or −17 for In 5s, In 5p, Ga 4s and Ga 4p. A shell may have gaps between its marks, so its centre is a mean and needn't be a level. Weight in a distant band can pull a mark far out, and the centre too.", "Densities of states are of both spins, and are converged to about 5%, except beside narrow peaks and in dips. Those at the Fermi level are averaged over about 0.1 eV, so beside a steep edge they take in its tail.", "The rest of the states lies in shells that aren't named, such as most elements' outer s, or in no orbital, as between the atoms. Most metals' empty p shells aren't projected on, so their neighbours' counts and shares take in part of that weight.", "The empty d shell of Sr is projected on for the shares, and not for the counts.", "The d shell of Sr is wide enough to take in part of the neighbours' states, so its weight at the Fermi level can be too high.", "These states are calculated without spin–orbit coupling, which would split In 5p."], "values": {"filled_shells": {"Ag 4d": {"electrons_per_atom": 9.8, "centre_eV": -5.21, "lower_mark_eV": -6.0, "upper_mark_eV": -4.4}, "In 5s": {"electrons_per_atom": 1.3, "centre_eV": -5.47, "lower_mark_eV": -8.2, "upper_mark_eV": -1.6}, "In 5p": {"electrons_per_atom": 2.4, "centre_eV": -2.58, "lower_mark_eV": -6.7, "upper_mark_eV": -0.3}, "Ga 4s": {"electrons_per_atom": 1.5, "centre_eV": -6.19, "lower_mark_eV": -8.1, "upper_mark_eV": -1.7}, "Ga 4p": {"electrons_per_atom": 2.6, "centre_eV": -2.27, "lower_mark_eV": -5.7, "upper_mark_eV": -0.3}}, "states_at_the_fermi_level_per_eV_per_atom": 0.44, "mean_states_per_eV_per_atom_in_ranges_from_the_fermi_level": {"−1.5 to 0 eV": 0.44, "−0.3 to 0 eV": 0.49, "0 to 0.3 eV": 0.44, "0 to 1.5 eV": 0.38}, "shares_at_the_fermi_level_percent": {"Ga 4p": 45, "Sr 4d": 24, "In 5p": 11, "Ag 4d": 6, "Ga 4s": 3, "In 5s": 1, "the rest": 9}, "states_at_the_fermi_level_per_eV_per_atom_of_its_element": {"Sr 4d": 0.54, "Ag 4d": 0.068, "In 5s": 0.059, "In 5p": 0.48, "Ga 4s": 0.043, "Ga 4p": 0.67}}, "structure": {"cell": {"a": 4.518, "c": 11.101}, "sites": [["Sr", "2g", 0, 0.5, 0.2428], ["Ag", "1a", 0, 0, 0], ["Ag", "1b", 0.5, 0.5, 0], ["Ag", "2g", 0, 0.5, 0.6453], ["In", "1c", 0.5, 0.5, 0.5], ["Ga", "1d", 0, 0, 0.5], ["Ga", "2g", 0, 0.5, 0.8793]], "relaxed_in": "r²SCAN", "starting_structure": "a calculated one from the Alexandria database"}, "ground_state": {"method": "r²SCAN", "program": "our DFT code", "energy_above_hull_meV_per_atom": 45, "magnetic_order": "none"}, "notes_on_the_results": {"notes": ["Within 1.5 eV of the Fermi level the density of states, per eV and atom and averaged over about 0.1 eV, is highest (0.57) at −0.30 eV. Within 1.5 eV of the Fermi level it is lowest (0.31) at +1.20 eV."]}, "run_times": {"this_property": ["Our DFT code, r²SCAN single point with density of states, 2 runs (10 atoms, 256 k-points, 1,350-point k-mesh for the density of states): 37 to 38 s each on 16 vCPUs (AMD EPYC).", "Of these, the runs added for the analysis of the shells (methods run: r²SCAN) used 9.9 vCPU-minutes.", "Of these, the runs added for the analysis of the Fermi level (methods run: r²SCAN) used 10 vCPU-minutes.", "A calculation may also rest on runs that weren't added for it."]}}